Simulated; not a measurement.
{"formula": "Li7VAs4", "space_group": "C2/c", "property": "refractive index and optical absorption", "method": {"name": "r²SCAN by independent particles, moved to HSE06's gap, without excitons, local fields, phonons or spin–orbit coupling", "program": "dft", "known_error": "In our tests on 54 crystals with direct gaps over 1.2 eV, it missed the refractive index measured below the gap by 3% on average, while Abbe numbers were about a quarter too high, and absorption near the edge was often only half the measured."}, "notes": ["The onsets share the error of HSE06's gap. In our tests on 150 semiconductors to which it gave 1 to 4 eV, HSE06 missed the measured gap by 0.3 eV on average, and was up to about 1 eV too narrow in ionic ones.", "Coordinates of k are in the reciprocal axes of the conventional cell.", "The remaining notes are on the crystal's structure and ground state.", "The gap in r²SCAN is typically 20 to 30% too narrow, by our tests."], "structure": {"cell": {"a": 13.306, "b": 6.031, "c": 11.94, "beta": 116.71}, "sites": [["Li", "4e", 0, 0.2387, 0.25], ["Li", "8f", 0.0009, 0.2503, 0.0083], ["Li", "8f", 0.2404, 0.2272, 0.1212], ["Li", "8f", 0.2502, 0.2738, 0.6241], ["V", "4e", 0, 0.7391, 0.25], ["As", "8f", 0.1171, 0.0392, 0.6941], ["As", "8f", 0.1163, 0.4828, 0.923]], "relaxed_in": "r²SCAN", "starting_structure": "a calculated one from the Materials Project"}, "values": {"refractive_index_at_long_wavelengths": 2.92, "electronic_permittivity": 8.52, "refractive_index_at_589_nm": 4.01, "refractive_index_at_589_nm_by_polarisation": {"along b": 3.77, "at 16° from c": 3.97, "at 11° from a": 4.28}, "birefringence_at_long_wavelengths": 0.076, "birefringence_at_589_nm": 0.506, "abbe_number": null, "onset_of_direct_absorption_at_1_per_μm_eV": 1.87, "onset_above_band_gap_eV": 0.18, "onset_of_direct_absorption_at_10_per_μm_eV": 2.01, "direct_absorption_at_589_nm_per_μm": 19, "efficiency_of_an_ideal_solar_cell_0.5_μm_thick_by_direct_absorption_percent": 22.9}, "ground_state": {"method": "r²SCAN", "program": "dft", "energy_above_hull_meV_per_atom": 0, "magnetic_order": "none"}, "notes_on_the_results": {"notes": ["Every transition is moved up by 0.56 eV, which makes the least direct gap 1.82 eV, as in HSE06. The band gap in HSE06 is 1.68 eV, and without phonons nothing is absorbed between the two.", "The transition across r²SCAN's least direct gap, at a point near k = (0.59, 0, −0.03), is weak: its Kane energy 2|p|²/m is 0.24 eV, as a mean over polarisations. The first transition at that point whose mean Kane energy is 1 eV or more lies 1.57 eV higher.", "Some polarisation reaches 1 per μm at 1.82 eV, and at 1.94 eV all of them do, a spread of 0.11 eV. The first polarisation lies nearly perpendicular to the bc plane and the last at 6° from c, 86° apart.", "Up to 9 eV, the mean ε₂, smoothed by 0.1 eV, has peaks of 11 at 3.0 eV, 7.7 at 6.2 eV and 7.4 at 7.3 eV.", "Light of 589 nm lies above the direct gap, so the index there is the real part of a complex one, which we haven't tested and which can change fast with the wavelength. The mean index doesn't rise from 656 nm to 486, where it is 3.81 and 3.74, so it has no Abbe number.", "Sunlight (AM1.5G) offers 23.0 mA/cm² above the band gap of 1.68 eV, of which a film 500 nm thick on a mirror, with no reflection at its front, absorbs 18.1 by direct transitions. With only the radiative loss of a perfect absorber with that gap, a film's efficiency would be 22.9%."]}, "run_times": {"this_property": ["HSE06 single point with band energies (24 atoms, 50 k-points, bands at 8 k-points): 36 s on 32 vCPUs (Intel Xeon).", "r²SCAN single point with independent-particle optics (24 atoms, 48 k-points, 24-point k-mesh for the optics, 189 bands, k·p interpolation between the k-points): 66 s on 4 vCPUs (AMD EPYC).", "r²SCAN single point with independent-particle optics (24 atoms, 48 k-points, 1 k-point for the optics, 43 empty bands): 23 s on 4 vCPUs (AMD EPYC).", "Together these used 25 vCPU-minutes."]}}